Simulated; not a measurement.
{"material": "amorphous Ge₂₀Te₈₀", "family": "infrared chalcogenide glasses", "design": {"base": "Te", "second": "Ge", "second_percent": 20, "third": null, "third_percent": 0, "fourth": null, "fourth_percent": 0}, "nominal_atomic_percent": {"Ge": 20.0, "Te": 80.0}, "method": "One cell of this glass, which learned potentials quenched from the melt and DFT then relaxed. One cell's values scatter about the glass's. The melts were cooled under a load, which was chosen to bring six trial glasses near their measured densities. So fast a quench leaves more disorder than a real glass has, and the composition may really crystallise or unmix. VASP then calculated the cells in r²SCAN+rVV10 at one k-point, without spin. A cell counts as relaxed if no force is over 0.15 eV/Å. A learned potential proposes how the ions follow a strain or a field, and directions in which it slides are pinned. That can leave one cell's modulus a fifth too high. The moduli are Voigt's averages, an upper bound. Neighbours are counted within 0.4 Å of the sum of their covalent radii but not across four-membered rings, and their means are over the atoms. The mean bond length averages each kind of bond's median. The formation energy is from the elements' crystals and molecules, whose runs had their own cutoff and k-meshes, with no correction. The electrons' responses are plain r²SCAN's. The spectrum is of independent electrons on a finer mesh, with the empty bands raised by HSE06's shift. Tauc's line is fitted where α is 100,000 to 400,000 per cm. The index is at 1550 nm, from that spectrum alone. The index leaves out the defects' absorption, below the Tauc gap or under 0.25 eV in r²SCAN. A nearly gapless cell's index can be a fifth from the others'.", "check_against_measurements": {"summary": "Against measurements on chalcogenide films and glasses, this method's mean error, and its root-mean-square error in a change, were: density 3% low and 4% (32 cases, and 1 with no value); Young's modulus 14% low and 20% (32 cases); index 7% high and 11% (18 cases); dielectric constant κ 4% high and 24% (8 cases, and 2 with no value); Tauc gap 22% low and 29% (27 cases). Over amorphous materials of all sorts, they were 1% high and 2% for 50 bond lengths, and 1% high and 13% for 53 coordination numbers. Between like materials the Tauc gap did no better than predicting no change. There were too few cases to judge dielectric constant κ. No formation energy or thermal conductivity was compared.", "properties": {"density": {"bar": "met", "least_change_taken_as_resolved": "10%"}, "Young's modulus": {"bar": "missed, with an error in a change of 20%, against a bar of 13% and 44% for predicting no change", "least_change_taken_as_resolved": "22%"}, "refractive index": {"bar": "missed, with an error in a change of 11%, against a bar of 3.5% and 22% for predicting no change", "least_change_taken_as_resolved": "13%"}, "mean bond length": {"bar": "missed, with an error in a change of 2.7% among films, against a bar of 2% and 22% for predicting no change", "least_change_taken_as_resolved": "4%"}, "mean coordination number": {"bar": "missed, with an error in a change of 13% (15% among films), against a bar of 10% and 69% for predicting no change", "least_change_taken_as_resolved": "17%"}}, "failed": {"Tauc gap, between like materials": "an error in a change of 29%, against a bar of 9% and 24% for predicting no change"}}, "atoms_in_the_cell": {"Ge": 20, "Te": 80}, "density_g_per_cm3": 5.456, "youngs_modulus_gpa": 19.376, "mean_coordination": 2.6, "mean_bond_length_angstrom": 2.752, "formation_energy_ev_per_atom": 0.095, "refractive_index": 4.802, "tauc_gap_ev": 0.452, "bulk_modulus_gpa": 15.688, "shear_modulus_gpa": 7.486, "hse06_gap_between_levels_at_gamma_ev": 0.435, "failures": ["It gave no response to a field. Its gap in r²SCAN is under 0.25 eV, which is too narrow for a finite field."], "structure_from_the_learned_potential": {"cubic_cell_side_angstrom": 15.1, "positions_angstrom": {"Ge": [[3.447, 13.584, 14.21], [5.961, 9.016, 5.525], [10.67, 12.967, 11.909], [5.743, 7.615, 0.054], [4.554, 5.589, 2.993], [11.024, 6.252, 6.157], [11.762, 10.803, 12.7], [10.995, 3.548, 7.923], [10.48, 1.278, 2.814], [0.701, 15.035, 6.16], [12.088, 13.662, 0.299], [1.005, 10.938, 0.125], [1.925, 6.677, 1.07], [0.621, 14.025, 1.85], [6.692, 12.508, 12.726], [7.982, 14.661, 0.579], [5.451, 2.291, 4.231], [1.09, 2.366, 8.811], [12.908, 4.017, 3.427], [4.033, 4.793, 9.279]], "Te": [[4.29, 14.972, 5.059], [6.757, 12.152, 4.463], [14.175, 0.049, 11.199], [13.649, 4.421, 0.977], [13.735, 8.318, 14.641], [9.887, 8.056, 0.986], [5.615, 12.485, 8.806], [4.821, 11.086, 11.491], [4.852, 1.744, 1.658], [8.401, 12.398, 10.768], [5.116, 7.161, 9.053], [5.906, 14.178, 2.407], [7.093, 5.439, 3.618], [3.369, 11.919, 1.12], [3.209, 7.785, 3.33], [10.745, 5.366, 3.708], [11.076, 8.369, 9.503], [5.605, 3.275, 7.811], [12.349, 4.537, 11.845], [14.103, 1.506, 7.304], [14.35, 7.811, 2.181], [5.669, 1.117, 9.508], [7.89, 5.984, 0.877], [8.124, 8.958, 9.013], [3.359, 3.929, 4.584], [3.26, 12.038, 7.493], [15.064, 9.534, 8.412], [14.952, 4.788, 4.779], [10.54, 8.54, 12.181], [14.313, 8.356, 6.077], [12.921, 1.286, 3.859], [11.909, 13.882, 9.75], [5.863, 6.486, 6.314], [11.767, 10.699, 0.204], [7.559, 6.2, 10.829], [2.83, 0.453, 7.569], [14.555, 13.251, 13.223], [8.769, 10.011, 2.685], [3.529, 9.495, 6.486], [7.424, 9.177, 13.6], [13.253, 12.418, 4.23], [13.917, 7.927, 10.329], [13.721, 0.722, 1.176], [9.031, 5.224, 7.533], [4.205, 4.948, 0.467], [5.262, 6.888, 12.365], [10.619, 2.751, 0.706], [6.803, 14.087, 6.497], [11.404, 2.45, 10.316], [8.763, 1.92, 4.677], [1.959, 0.414, 15.084], [0.21, 6.05, 13.731], [8.404, 1.832, 10.19], [10.801, 12.834, 5.68], [2.426, 12.518, 12.046], [7.736, 2.287, 1.132], [10.105, 13.848, 2.294], [8.238, 10.045, 6.502], [0.026, 12.499, 6.201], [7.52, 11.528, 15.017], [2.903, 9.148, 14.447], [14.989, 4.085, 10.699], [5.995, 9.167, 2.825], [13.059, 5.127, 7.37], [1.786, 4.865, 7.994], [11.533, 8.841, 5.875], [14.209, 10.705, 11.771], [1.534, 0.67, 3.771], [1.191, 4.186, 2.311], [10.642, 1.268, 6.629], [11.453, 11.623, 8.046], [9.208, 5.083, 12.898], [10.563, 14.975, 13.57], [0.639, 10.195, 2.692], [0.599, 2.214, 12.744], [1.974, 7.64, 12.303], [4.029, 4.114, 11.817], [2.991, 1.526, 11.237], [5.647, 14.813, 13.364], [8.036, 2.565, 12.843]]}}, "structure_relaxed_by_dft": {"cubic_cell_side_angstrom": 15.253, "positions_angstrom": {"Ge": [[3.261, 13.616, 14.381], [6.012, 9.164, 5.747], [10.494, 13.171, 12.3], [6.006, 7.61, 0.664], [4.623, 5.627, 3.103], [11.331, 6.478, 6.085], [11.531, 10.971, 13.107], [11.346, 3.782, 7.882], [10.504, 1.468, 2.845], [0.789, 15.184, 6.18], [12.071, 13.829, 0.509], [1.003, 10.938, 0.129], [1.99, 6.829, 1.082], [0.52, 14.042, 1.967], [6.53, 12.461, 12.842], [8.153, 14.699, 0.42], [5.666, 2.173, 3.889], [1.239, 2.648, 8.737], [13.15, 4.12, 3.377], [4.134, 4.762, 9.148]], "Te": [[4.448, 15.106, 4.937], [6.977, 12.359, 4.534], [14.039, 0.075, 11.466], [13.922, 4.373, 0.899], [13.943, 8.419, 14.792], [10.21, 8.477, 1.042], [5.493, 12.627, 9.022], [4.692, 11.105, 11.441], [4.895, 1.646, 1.352], [8.245, 13.173, 11.001], [5.484, 7.058, 9.317], [6.014, 14.192, 2.469], [7.179, 5.535, 3.688], [3.307, 12.039, 1.189], [3.2, 7.796, 3.462], [11.077, 5.632, 3.601], [11.011, 8.675, 9.799], [5.638, 3.266, 7.564], [12.578, 4.576, 11.91], [14.397, 1.52, 7.409], [14.495, 7.911, 2.191], [6.031, 1.132, 9.245], [8.145, 6.099, 1.104], [8.053, 9.38, 9.34], [3.557, 3.762, 4.511], [3.283, 12.142, 7.48], [15.179, 9.588, 8.741], [0.018, 4.922, 4.659], [10.266, 8.759, 12.449], [14.535, 8.577, 6.273], [12.947, 1.338, 3.945], [11.768, 14.019, 10.11], [6.113, 6.646, 6.525], [11.893, 10.769, 0.491], [7.905, 5.865, 10.76], [2.976, 0.521, 7.472], [14.688, 13.326, 13.399], [8.812, 10.119, 2.89], [3.627, 9.481, 6.835], [6.845, 8.751, 13.664], [13.357, 12.559, 4.423], [13.855, 7.908, 10.447], [13.744, 0.636, 1.304], [9.355, 5.422, 7.5], [4.381, 5.344, 0.456], [5.717, 6.276, 12.408], [10.679, 2.919, 0.722], [6.774, 14.314, 6.58], [11.737, 2.58, 10.21], [8.873, 2.034, 4.823], [1.672, 0.258, 15.188], [0.261, 6.19, 13.854], [8.665, 1.911, 9.924], [10.947, 13.043, 5.877], [2.194, 12.426, 12.269], [7.734, 2.186, 0.802], [10.09, 14.162, 2.404], [8.203, 10.304, 6.796], [15.253, 12.667, 6.375], [7.558, 11.347, 14.928], [2.988, 9.21, 14.652], [15.241, 4.311, 10.604], [5.961, 9.299, 2.97], [13.386, 5.378, 7.283], [1.92, 5.177, 7.845], [11.799, 9.073, 6.004], [13.942, 10.909, 12.04], [1.497, 0.622, 3.752], [1.269, 4.215, 2.179], [10.969, 1.483, 6.598], [11.531, 11.811, 8.262], [9.458, 4.723, 12.97], [10.642, 0.007, 13.924], [0.677, 10.24, 2.746], [0.509, 2.283, 12.651], [2.257, 7.588, 12.509], [4.073, 3.746, 11.59], [2.699, 1.261, 11.36], [5.457, 14.737, 13.52], [8.107, 2.324, 12.674]]}}, "run_times": ["melt and quench on a learned NEP in LAMMPS, and an anneal on PET-MAD-S 1.6, 6 runs (100 atoms): 1,069 to 1,105 s each on 4 vCPUs (AMD EPYC).", "r²SCAN+rVV10 relaxation in VASP, 6 runs (100 atoms): 1,199 to 2,163 s each on 16 vCPUs (AMD EPYC, Intel Xeon).", "r²SCAN response to a field in VASP, with no result, 3 runs: 84 to 145 s each on 16 vCPUs (Intel Xeon).", "r²SCAN+rVV10 elastic constants in VASP, 6 runs (100 atoms): 1,219 to 1,689 s each on 16 vCPUs (AMD EPYC, Intel Xeon).", "HSE06 levels in VASP, 4 runs (100 atoms): 248 to 299 s each on 16 vCPUs (AMD EPYC, Intel Xeon).", "r²SCAN optical spectrum in VASP, 4 runs (100 atoms): 468 to 819 s each on 16 vCPUs (AMD EPYC, Intel Xeon).", "r²SCAN response to a field in VASP (100 atoms): 2,135 s on 16 vCPUs (Intel Xeon).", "r²SCAN+rVV10 force constants in VASP (100 atoms): 508 s on 16 vCPUs (Intel Xeon)."]}